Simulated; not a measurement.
{"formula": "Ca6Au2P", "space_group": "P2_1/c", "property": "Mössbauer parameters", "of": {"nucleus": "197Au"}, "method": {"name": "r²SCAN", "program": "dft", "known_error": "Those of linear gold(I) were 11 to 38% too small, and those of square-planar gold(III) up to 1.9 mm/s off, most of all where the measured one is near zero."}, "notes": ["Spin–orbit coupling is left out, which can move the gradients at and beside Au. In our tests it moved some heavy elements' by next to nothing, and Bi's in Bi₂Se₃ by over half.", "The line was fitted to shifts from −1.47 to +2.45 mm/s, so one outside that range may be further off."], "values": {"sites": {"Au": {"isomer_shift_mm_per_s": null, "quadrupole_splitting_mm_per_s": 1.76, "Vzz_1e21_V_per_m2": 15.9, "asymmetry": 0.5, "Vzz_axis": "towards a neighbouring Ca"}}}, "structure": {"cell": {"a": 7.033, "b": 7.739, "c": 12.335, "beta": 122.88}, "sites": [["Ca", "4e", 0.0969, 0.047, 0.2471], ["Ca", "4e", 0.2378, 0.6863, 0.0713], ["Ca", "4e", 0.3911, 0.1777, 0.065], ["Au", "4e", 0.3068, 0.1086, 0.76], ["P", "2a", 0, 0, 0]], "relaxed_in": "r²SCAN", "starting_structure": "a calculated one from the Alexandria database"}, "ground_state": {"method": "r²SCAN", "program": "dft", "energy_above_hull_meV_per_atom": 83, "magnetic_order": "none"}, "notes_on_the_results": {"notes": ["The parameters are for atoms at rest. Velocities are for the γ ray of 77.3 keV. The splitting has the sign of eQVzz, for the ground level's tabulated quadrupole moment Q of +547 mb (Stone, IAEA, INDC(NDS)-0833, 2021).", "At Au the isomer shift comes out as +7.05 mm/s.", "By Löwdin's projections in the DFT code, Au's d orbitals hold 9.71 electrons, and dxy + dx²−y² − (dxz + dyz)/2 − dz² is 0.00, with z along the axis of Vzz. These counts move charge from anions to cations, so they compare only between sites with like neighbours, and to about 0.03 electron. A positive imbalance makes Vzz more positive, but uneven p orbitals, which aren't counted, often outweigh it.", "The isomer shift is against a source in Pt, from the density at the nucleus by a straight line that is fitted to the measured shifts of 12 sites. It misses those by nearly a fifth of their range, so the shift isn't given as a value."]}, "run_times": {"this_property": ["r²SCAN single point with electric field gradients (18 atoms, 336 k-points): 55 s on 16 vCPUs (Intel Xeon).", "r²SCAN single point with electric field gradients on a coarser k-mesh as a check (18 atoms, 168 k-points): 4.0 min on 4 vCPUs (Intel Xeon).", "r²SCAN single point (18 atoms, 168 k-points): 43 s on 16 vCPUs (Intel Xeon).", "Together these used 42 vCPU-minutes."]}}